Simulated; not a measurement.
{"formula": "Ti3GeC2", "space_group": "P6_3/mmc", "property": "the optical frequencies, with the atoms that move in each", "method": {"name": "lattice dynamics at Γ, starting from the crystal as relaxed in revPBE", "program": "our DFT code", "run_in": "revPBE", "as_run": ["Our DFT code calculated the vibrations at Γ by perturbation theory in revPBE, for the relaxed crystal."], "in_general": "The harmonic frequencies at the zone centre of the primitive cell are calculated in the ground state's own method and magnetic order, for a metal or an insulator. They leave out the longitudinal shift, anharmonicity and the rest of the zone, so they can't show that a crystal is stable. Against 15 or more crystals' measurements, r²SCAN's and HSE06's highest frequency was typically 2 or 3% off, more if soft. Our DFT code gives the force constants, or VASP the forces on displaced atoms, from which our own scripts take them. The scripts impose the crystal's symmetry and the acoustic sum rule, and find the modes."}, "notes": ["Our DFT code calculated the vibrations at Γ by perturbation theory in revPBE, for the relaxed crystal."], "structure": {"cell": {"a": 3.111, "c": 17.997}, "sites": [["Ti", "2a", 0, 0, 0], ["Ti", "4f", "1/3", "2/3", 0.1319], ["Ge", "2b", 0, 0, 0.25], ["C", "4f", "1/3", "2/3", 0.5715]], "relaxed_in": "revPBE", "starting_structure": "a calculated one from the Materials Project"}, "values": {"lowest_optical_vibration_at_Γ_in_cm⁻¹": 80, "highest_vibration_at_Γ_without_the_longitudinal_shift_in_cm⁻¹": 648}, "notes_on_the_results": {"notes": ["Optical vibrations at Γ in cm⁻¹, each with the element that has the largest share of its kinetic energy: 80 (×2, 86% Ti), 85 (×2, 90% Ge), 116 (×2, 69% Ge), 125 (87% Ti), 149 (76% Ge), 176 (×2, 93% Ti), 176 (×2, 83% Ti), 228 (66% Ge), 262 (94% Ti), 264 (×2, 99% Ti), 266 (×2, 100% Ti), 287 (73% Ti), 385 (97% Ti), 392 (93% Ti), 544 (84% C), 549 (83% C), 597 (×2, 93% C), 600 (×2, 93% C), 600 (×2, 86% C), 601 (×2, 86% C), 642 (94% C), 648 (94% C).", "Each element's frequency in cm⁻¹, if one of its atoms moved in every primitive cell, all in step, with the other atoms held, as a root mean square over sites and directions: Ti 270, Ge 139 and C 569. That leaves out the forces between an atom and its own copies, the nearest 3.1 Å away, so an atom that moved alone could be far faster. The root mean square of all the frequencies at Γ, with the three acoustic ones as zero, is 384 cm⁻¹."]}, "run_times": {"this_calculation": ["Our DFT code, revPBE DFPT Γ-point phonons with their ground state (12 atoms, 768 k-points): 2.0 min on 16 vCPUs (AMD EPYC)."]}}